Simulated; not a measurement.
{"formula": "BaIr4Se8", "space_group": "C2/m", "property": "effective masses", "method": {"name": "r²SCAN without spin–orbit coupling or phonons, as the bare bands' conductivity masses, averaged over each edge's carriers at 300 K", "program": "The DFT code and BoltzTraP2 26.3.1", "known_error": "In our tests against HSE06 with spin–orbit coupling, r²SCAN's mean masses were 8% off for the electrons of 12 semiconductors and 13% off for the holes of nine, which were mostly too light."}, "notes": ["A carrier's mass is the harmonic mean over directions.", "The distance to the next band is the least at one k-point, among the states within 0.1 eV of the edge.", "Spin–orbit coupling on its heavy atoms can change the masses markedly.", "Coordinates of k are in the reciprocal axes of the conventional cell."], "values": {"electron_mass_mₑ": 1.0, "electron_masses_by_direction_mₑ": {"at 6° from c": 0.6, "along b": 1.1, "at 6° from the normal to the bc plane": 3.3}, "electron_density_of_states_mass_mₑ": 1.9, "effective_density_of_conduction_states_at_300_K_per_cm3": 6.4e+19, "conduction_bottom_at": "near k = (0.01, 0.38, 0.5)", "distance_to_the_next_conduction_band_eV": 0.34, "hole_mass_mₑ": 1.3, "hole_masses_by_direction_mₑ": {"at 2° from c": 0.59, "along b": 2.8, "at 2° from the normal to the bc plane": 3.1}, "hole_density_of_states_mass_mₑ": 2.5, "effective_density_of_valence_states_at_300_K_per_cm3": 1e+20, "valence_top_at": "near k = (0.67, 0, −0.01)", "distance_to_the_next_valence_band_eV": 0.0}, "structure": {"cell": {"a": 16.099, "b": 3.817, "c": 11.593, "beta": 128.46}, "sites": [["Ba", "2a", 0, 0, 0], ["Ir", "4i", 0.1333, 0, 0.4651], ["Ir", "4i", 0.3343, 0, 0.1792], ["Se", "4i", 0.0477, 0, 0.7639], ["Se", "4i", 0.2966, 0, 0.932], ["Se", "4i", 0.3341, 0, 0.6503], ["Se", "4i", 0.3936, 0, 0.4283]], "relaxed_in": "r²SCAN", "starting_structure": "a calculated one from the Alexandria database"}, "ground_state": {"method": "r²SCAN", "program": "dft", "energy_above_hull_meV_per_atom": 0, "magnetic_order": "none"}, "notes_on_the_results": {"notes": ["The remaining notes are on the crystal's structure and ground state.", "At its size, the gap in r²SCAN is typically 20 to 40% too narrow, by our tests, and can be under half the real one."]}, "run_times": {"this_property": ["r²SCAN single point with band energies, 6 runs (13 atoms, 40 k-points): from 11 s (bands at 62 k-points) to 23 s (bands at 320 k-points) on 16 vCPUs (AMD EPYC), summing to 1.9 min.", "r²SCAN single point with band energies (13 atoms, 40 k-points, bands at 2 k-points): 10 s on 4 vCPUs (AMD EPYC).", "BoltzTraP2, band interpolation and Boltzmann transport (13 atoms, 6 bands, 652 irreducible k-points): 32 s on 4 vCPUs (AMD EPYC).", "Together these used 32 vCPU-minutes."]}}